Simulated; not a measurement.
{"formula": "Eu4OBr6", "space_group": "P6_3mc", "property": "effective masses", "method": {"name": "r²SCAN+rVV10 without spin–orbit coupling or phonons, as the bare bands' conductivity masses, averaged over each edge's carriers at 300 K", "program": "The DFT code and BoltzTraP2 26.3.1", "known_error": "We have no test on magnets or on bands as narrow as its holes', whose masses depend strongly on the functional, and whose real carriers often hop as small polarons."}, "notes": ["A carrier's mass is the harmonic mean over directions.", "The distance to the next band is the least at one k-point, among the states within 0.1 eV of the edge.", "A density-of-states mass is that of one band with both spins which would hold as many carriers.", "Spin–orbit coupling on its heavy atoms can change the masses markedly.", "The moments are held in their order, which a real crystal may have lost at 300 K. Another order, even of nearly the same energy, can halve or double a heavy mass.", "Values are capped at 50 mₑ. A heavier mass is only rough, and the interpolation's noise can make it far too light.", "r²SCAN+rVV10 puts europium's filled 4f states too high, so the holes here may be theirs where a real crystal's aren't.", "The remaining notes are on the crystal's structure and ground state.", "r²SCAN can make the volume of a compound of divalent Eu 5% too small.", "r²SCAN puts europium's filled 4f states too high, so the real gap may be much wider than r²SCAN's.", "r²SCAN+rVV10 can choose the wrong magnetic order, or give one to a crystal that really has none."], "caution": "Some of these results are doubtful; see the notes after them.", "values": {"electron_mass_mₑ": 0.33, "electron_masses_by_direction_mₑ": {"in the ab plane": 0.33, "along c": 0.32}, "electron_density_of_states_mass_mₑ": 0.2, "effective_density_of_conduction_states_at_300_K_per_cm3": 2.3e+18, "conduction_bottom_at": "Γ", "distance_to_the_next_conduction_band_of_its_spin_eV": 0.18, "distance_to_the_conduction_bottom_of_the_other_spin_eV": 0.46, "hole_mass_mₑ": "over 50", "hole_masses_by_direction_mₑ": {"in the ab plane": "over 50", "along c": "over 50"}, "hole_density_of_states_mass_mₑ": 17, "effective_density_of_valence_states_at_300_K_per_cm3": 1.7e+21, "valence_top_at": "K", "distance_to_the_next_valence_band_of_its_spin_eV": 0.0, "distance_to_the_valence_top_of_the_other_spin_eV": "over 3"}, "structure": {"cell": {"a": 9.734, "c": 7.421}, "sites": [["Eu", "2b", "1/3", "2/3", 0], ["Eu", "6c", 0.2002, 0.7998, 0.4151], ["O", "2b", "1/3", "2/3", 0.3149], ["Br", "6c", 0.1376, 0.8624, 0.028], ["Br", "6c", 0.4668, 0.5332, 0.7102]], "relaxed_in": "r²SCAN+rVV10", "starting_structure": "a measured one from the Crystallography Open Database"}, "ground_state": {"method": "r²SCAN+rVV10", "program": "dft", "energy_above_hull_meV_per_atom": 0, "magnetic_order": "ferromagnetic"}, "notes_on_the_results": {"notes": ["Holes, whose edge lies at K: 160 mₑ in the ab plane and 71 along c, with a harmonic mean of 110. Their density-of-states mass, that of one band with both spins which would hold as many carriers as all their valleys do, is 16.6 mₑ. At the edge's own wavevector, the next band of its spin lies 0.05 eV lower. Among the states within 0.1 eV of the edge, that vertical distance falls to zero. The other spin's edge lies about 3.86 eV lower.", "The gap of these bands, 1.23 eV, is well under HSE06's, 3.12, so their edges may be other states than the real ones, or have other shapes."]}, "run_times": {"this_property": ["r²SCAN+rVV10 single point with band energies, 7 runs (22 atoms, 96 k-points, spin-polarised): from 70 s (bands at 20 k-points) to 3.5 min (bands at 160 k-points) on 16 vCPUs (AMD EPYC), summing to 19 min.", "BoltzTraP2, band interpolation and Boltzmann transport (22 atoms, 61 bands, 125 irreducible k-points): 8 s on 4 vCPUs (Intel Xeon).", "Together these used 5.0 vCPU-hours."]}}